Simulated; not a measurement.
{"series": "Core levels after adsorption of AlMe2(OiPr) on the metals, nitrides and oxides that meet in selective deposition", "what_changes": "the surface", "about": "These values are gathered from the members' own records, and the series may have further members that aren't given here. A pair of members is compared in the methods that have both. The methods disagree on it if two put it in opposite orders, each by more than any stated margin, and it's otherwise too close to tell if one is within that margin. Signs are counted likewise. A percentage is null where the mean size is within the margin. Agreement between methods doesn't show that they're right.", "quantities": [{"quantity": "Al 2p3/2 binding energy from the Fermi level, in eV", "methods_and_checks": ["Plane-wave PAW DFT in VASP 6.6.1, as the difference of total energies with and without a core hole, corrected on a surface for the hole's periodic images. Each functional takes the same structure, which r²SCAN+rVV10 in our DFT code relaxed, mostly from a learned potential's proposal. Each element's binding energies are tied to one measured line, so the functionals' agreement on their size shows little, and it's their changes between members that test them. The runs have a frozen core, and on our test molecules r²SCAN's 2p shifts of Al, Si, P and S were on average 6 to 7% larger than all-electron PySCF's, by up to 0.6 eV, and some metals' were off by as large a share or more. A small shift whose initial- and final-state parts nearly cancel can be off by a larger one. A member with unlike atoms of an element gives the sort that its note names. Unless the quantity names an element, that atom can be of another element from one member to the next, as the one that binds comes first. Outside metals each face has its own zero, its vacuum level, so a change of binding energy between faces includes that of their potentials, and spectra wouldn't show it as it stands. Members can differ in their site and coverage, and their own records have the known errors."], "members": [{"member": "bare Cu(111)", "note": "2p3/2 of Al in AlMe2(OiPr), bonded to O and 2 C, and to 2 Cu of the surface; its sort is unchecked against measurements", "r²SCAN": 72.3, "RPBE": 72.36, "PBEsol": 72.28}, {"member": "bare Ru(0001)", "note": "2p3/2 of Al in AlMe2(OiPr), bonded to O and 2 C, and to 3 Ru of the surface; its sort is unchecked against measurements", "r²SCAN": 72.85, "RPBE": 72.86, "PBEsol": 72.77}, {"member": "Ru(0001), with a quarter layer of O in hcp hollows (2×2)", "note": "2p3/2 of Al in AlMe2(OiPr), bonded to O and 2 C, and to O of the surface; its sort is unchecked against measurements", "r²SCAN": 72.59, "RPBE": 72.67, "PBEsol": 72.51}, {"member": "bare Mo(110)", "note": "2p3/2 of Al in AlMe2(OiPr), bonded to O and 2 C, and to 2 Mo of the surface; its sort is unchecked against measurements", "r²SCAN": 72.73, "RPBE": 72.77, "PBEsol": 72.71}, {"member": "Mo(110), with half a layer of O in threefold hollows (2×1)", "note": "2p3/2 of Al in AlMe2(OiPr), bonded to O and 2 C, and to O of the surface; its sort is unchecked against measurements", "r²SCAN": 73.19, "RPBE": 73.24, "PBEsol": 73.09}, {"member": "bare W(110)", "note": "2p3/2 of Al in AlMe2(OiPr), bonded to O and 2 C, and to 2 W of the surface; its sort is unchecked against measurements", "r²SCAN": 72.7, "RPBE": 72.76, "PBEsol": 72.71}, {"member": "bare TiN(100)", "note": "2p3/2 of Al in AlMe2(OiPr), bonded to O and 2 C, and to N of the surface; its own record has a doubt; its sort is unchecked against measurements. With a hole in every cell the work function is under 2 eV, so the species probably draws too many electrons.", "r²SCAN": 73.88, "RPBE": 73.79, "PBEsol": 73.63}], "agreement": {"margin": 0.1, "all methods": {"on_each_member's_sign": {"agree": 7, "disagree": 0}, "on_each_pair's_order": {"agree": 16, "disagree": 0, "too_close_to_tell": 5}}, "RPBE against r²SCAN": {"on_each_member's_sign": {"agree": 7, "disagree": 0}, "on_each_pair's_order": {"agree": 16, "disagree": 0, "too_close_to_tell": 5}, "mean_difference": 0.03, "mean_absolute_difference_as_percent_of_the_mean_size": 0.1, "mean_absolute_difference_in_changes_between_members_as_percent_of_their_mean_size": 10.3}, "PBEsol against r²SCAN": {"on_each_member's_sign": {"agree": 7, "disagree": 0}, "on_each_pair's_order": {"agree": 18, "disagree": 0, "too_close_to_tell": 3}, "mean_difference": -0.0771, "mean_absolute_difference_as_percent_of_the_mean_size": 0.1, "mean_absolute_difference_in_changes_between_members_as_percent_of_their_mean_size": 16.4}}}, {"quantity": "shift from free AlMe2(OiPr)'s Al bonded to O and 2 C, in eV", "methods_and_checks": ["Plane-wave PAW DFT in VASP 6.6.1, as the difference of total energies with and without a core hole, corrected on a surface for the hole's periodic images. Each functional takes the same structure, which r²SCAN+rVV10 in our DFT code relaxed, mostly from a learned potential's proposal. Each element's binding energies are tied to one measured line, so the functionals' agreement on their size shows little, and it's their changes between members that test them. The runs have a frozen core, and on our test molecules r²SCAN's 2p shifts of Al, Si, P and S were on average 6 to 7% larger than all-electron PySCF's, by up to 0.6 eV, and some metals' were off by as large a share or more. A small shift whose initial- and final-state parts nearly cancel can be off by a larger one. A member with unlike atoms of an element gives the sort that its note names. Unless the quantity names an element, that atom can be of another element from one member to the next, as the one that binds comes first. Outside metals each face has its own zero, its vacuum level, so a change of binding energy between faces includes that of their potentials, and spectra wouldn't show it as it stands. Members can differ in their site and coverage, and their own records have the known errors."], "members": [{"member": "bare Cu(111)", "note": "2p3/2 of Al in AlMe2(OiPr), bonded to O and 2 C, and to 2 Cu of the surface; counted from free AlMe2(OiPr)'s Al bonded to O and 2 C; its sort is unchecked against measurements", "r²SCAN": -2.29, "RPBE": -2.37, "PBEsol": -2.17}, {"member": "bare Ru(0001)", "note": "2p3/2 of Al in AlMe2(OiPr), bonded to O and 2 C, and to 3 Ru of the surface; counted from free AlMe2(OiPr)'s Al bonded to O and 2 C; its sort is unchecked against measurements", "r²SCAN": -1.54, "RPBE": -1.62, "PBEsol": -1.43}, {"member": "Ru(0001), with a quarter layer of O in hcp hollows (2×2)", "note": "2p3/2 of Al in AlMe2(OiPr), bonded to O and 2 C, and to O of the surface; counted from free AlMe2(OiPr)'s Al bonded to O and 2 C; its sort is unchecked against measurements", "r²SCAN": -1.64, "RPBE": -1.65, "PBEsol": -1.56}, {"member": "bare Mo(110)", "note": "2p3/2 of Al in AlMe2(OiPr), bonded to O and 2 C, and to 2 Mo of the surface; counted from free AlMe2(OiPr)'s Al bonded to O and 2 C; its sort is unchecked against measurements", "r²SCAN": -2.07, "RPBE": -2.13, "PBEsol": -1.92}, {"member": "Mo(110), with half a layer of O in threefold hollows (2×1)", "note": "2p3/2 of Al in AlMe2(OiPr), bonded to O and 2 C, and to O of the surface; counted from free AlMe2(OiPr)'s Al bonded to O and 2 C; its sort is unchecked against measurements", "r²SCAN": -1.15, "RPBE": -1.2, "PBEsol": -1.13}, {"member": "bare W(110)", "note": "2p3/2 of Al in AlMe2(OiPr), bonded to O and 2 C, and to 2 W of the surface; counted from free AlMe2(OiPr)'s Al bonded to O and 2 C; its sort is unchecked against measurements", "r²SCAN": -1.82, "RPBE": -1.91, "PBEsol": -1.75}, {"member": "bare TiN(100)", "note": "2p3/2 of Al in AlMe2(OiPr), bonded to O and 2 C, and to N of the surface; counted from free AlMe2(OiPr)'s Al bonded to O and 2 C; its own record has a doubt; its sort is unchecked against measurements. With a hole in every cell the work function is under 2 eV, so the species probably draws too many electrons.", "r²SCAN": -2.85, "RPBE": -2.93, "PBEsol": -2.83}, {"member": "β-Si₃N₄(0001) with 6.0 NH₂ and 6.0 NH per nm²", "note": "2p3/2 of Al in AlMe2(OiPr), bonded to O and 2 C, and to N of the surface; counted from free AlMe2(OiPr)'s Al bonded to O and 2 C; its sort is unchecked against measurements", "r²SCAN": -2.81, "HSE06": -2.88, "PBEsol": -2.84}, {"member": "hydroxylated α-Al₂O₃(0001), with 15.3 bridging OH per nm²", "note": "2p3/2 of Al in AlMe2(OiPr), bonded to O and 2 C, and to O of the surface; counted from free AlMe2(OiPr)'s Al bonded to O and 2 C; its sort is unchecked against measurements", "r²SCAN": -2.22, "HSE06": -2.29, "PBEsol": -2.24}, {"member": "hydroxylated monoclinic HfO₂(-111), with 2.3 terminal OH and 2.3 bridging OH per nm²", "note": "2p3/2 of Al in AlMe2(OiPr), bonded to O and 2 C, and to 2 O of the surface; counted from free AlMe2(OiPr)'s Al bonded to O and 2 C; its sort is unchecked against measurements", "r²SCAN": -1.14, "HSE06": -1.18, "PBEsol": -1.25}, {"member": "amorphous SiO₂ with 4.1 OH per nm²", "note": "2p3/2 of Al in AlMe2(OiPr), bonded to O and 2 C, and to O of the surface; counted from free AlMe2(OiPr)'s Al bonded to O and 2 C; its sort is unchecked against measurements", "r²SCAN": -0.26, "HSE06": -0.29, "PBEsol": -0.33}, {"member": "α-cristobalite SiO₂(101) with 4.9 single silanols per nm²", "note": "2p3/2 of Al in AlMe2(OiPr), bonded to O and 2 C, and to O of the surface; counted from free AlMe2(OiPr)'s Al bonded to O and 2 C; its sort is unchecked against measurements", "r²SCAN": -0.55, "HSE06": -0.59, "PBEsol": -0.59}, {"member": "amorphous SiO₂ with 4.1 Si–CH₃ per nm²", "note": "2p3/2 of Al in AlMe2(OiPr), bonded to O and 2 C, and to O of the surface; counted from free AlMe2(OiPr)'s Al bonded to O and 2 C; its sort is unchecked against measurements", "r²SCAN": -0.9, "HSE06": -0.95, "PBEsol": -0.99}, {"member": "α-cristobalite SiO₂(101) with 2.4 OSiMe₃ and 2.4 OH per nm²", "note": "2p3/2 of Al in AlMe2(OiPr), bonded to O and 2 C, and to O of the surface; counted from free AlMe2(OiPr)'s Al bonded to O and 2 C; its sort is unchecked against measurements", "r²SCAN": -1.88, "HSE06": -1.94, "PBEsol": -1.95}], "agreement": {"margin": 0.1, "all methods": {"on_each_member's_sign": {"agree": 14, "disagree": 0}, "on_each_pair's_order": {"agree": 85, "disagree": 0, "too_close_to_tell": 6}}, "PBEsol against r²SCAN": {"on_each_member's_sign": {"agree": 14, "disagree": 0}, "on_each_pair's_order": {"agree": 85, "disagree": 0, "too_close_to_tell": 6}, "mean_difference": 0.01, "mean_absolute_difference_as_percent_of_the_mean_size": 4.3, "mean_absolute_difference_in_changes_between_members_as_percent_of_their_mean_size": 10.8}, "RPBE against r²SCAN": {"on_each_member's_sign": {"agree": 7, "disagree": 0}, "on_each_pair's_order": {"agree": 20, "disagree": 0, "too_close_to_tell": 1}, "mean_difference": -0.0643, "mean_absolute_difference_as_percent_of_the_mean_size": 3.4, "mean_absolute_difference_in_changes_between_members_as_percent_of_their_mean_size": 4.6}, "HSE06 against r²SCAN": {"on_each_member's_sign": {"agree": 7, "disagree": 0}, "on_each_pair's_order": {"agree": 21, "disagree": 0}, "mean_difference": -0.0514, "mean_absolute_difference_as_percent_of_the_mean_size": 3.7, "mean_absolute_difference_in_changes_between_members_as_percent_of_their_mean_size": 1.7}}}, {"quantity": "O 1s binding energy from the Fermi level, in eV", "methods_and_checks": ["Plane-wave PAW DFT in VASP 6.6.1, as the difference of total energies with and without a core hole, corrected on a surface for the hole's periodic images. Each functional takes the same structure, which r²SCAN+rVV10 in our DFT code relaxed, mostly from a learned potential's proposal. Each element's binding energies are tied to one measured line, so the functionals' agreement on their size shows little, and it's their changes between members that test them. The runs have a frozen core, and on our test molecules r²SCAN's 2p shifts of Al, Si, P and S were on average 6 to 7% larger than all-electron PySCF's, by up to 0.6 eV, and some metals' were off by as large a share or more. A small shift whose initial- and final-state parts nearly cancel can be off by a larger one. A member with unlike atoms of an element gives the sort that its note names. Unless the quantity names an element, that atom can be of another element from one member to the next, as the one that binds comes first. Outside metals each face has its own zero, its vacuum level, so a change of binding energy between faces includes that of their potentials, and spectra wouldn't show it as it stands. Members can differ in their site and coverage, and their own records have the known errors."], "members": [{"member": "bare Cu(111)", "note": "1s of O in AlMe2(OiPr), bonded to C and Al, and to Cu of the surface; its sort is unchecked against measurements", "r²SCAN": 530.86, "RPBE": 530.86, "PBEsol": 530.97}, {"member": "bare Ru(0001)", "note": "1s of O in AlMe2(OiPr), bonded to C and Al, and to Ru of the surface; its sort is unchecked against measurements", "r²SCAN": 531.41, "RPBE": 531.37, "PBEsol": 531.51}, {"member": "Ru(0001), with a quarter layer of O in hcp hollows (2×2)", "note": "1s of O in AlMe2(OiPr), bonded to C and Al, and to Ru of the surface; its sort is unchecked against measurements", "r²SCAN": 530.72, "RPBE": 530.75, "PBEsol": 530.87}, {"member": "bare Mo(110)", "note": "1s of O in AlMe2(OiPr), bonded to C and Al, and to 2 Mo of the surface; its sort is unchecked against measurements", "r²SCAN": 532.1, "RPBE": 532.06, "PBEsol": 532.23}, {"member": "Mo(110), with half a layer of O in threefold hollows (2×1)", "note": "1s of O in AlMe2(OiPr), bonded to C and Al, and to 2 Mo of the surface; its sort is unchecked against measurements", "r²SCAN": 531.7, "RPBE": 531.69, "PBEsol": 531.84}, {"member": "bare W(110)", "note": "1s of O in AlMe2(OiPr), bonded to C and Al, and to W of the surface; its sort is unchecked against measurements", "r²SCAN": 531.66, "RPBE": 531.67, "PBEsol": 531.85}, {"member": "bare TiN(100)", "note": "1s of O in AlMe2(OiPr), bonded to C and Al, and to Ti of the surface; its own record has a doubt; its sort is unchecked against measurements. With a hole in every cell the work function is under 2 eV, so the species probably draws too many electrons.", "r²SCAN": 532.48, "RPBE": 532.33, "PBEsol": 532.42}], "agreement": {"margin": 0.1, "all methods": {"on_each_member's_sign": {"agree": 7, "disagree": 0}, "on_each_pair's_order": {"agree": 19, "disagree": 0, "too_close_to_tell": 2}}, "RPBE against r²SCAN": {"on_each_member's_sign": {"agree": 7, "disagree": 0}, "on_each_pair's_order": {"agree": 20, "disagree": 0, "too_close_to_tell": 1}, "mean_difference": -0.0286, "mean_absolute_difference_as_percent_of_the_mean_size": 0.0, "mean_absolute_difference_in_changes_between_members_as_percent_of_their_mean_size": 8.4}, "PBEsol against r²SCAN": {"on_each_member's_sign": {"agree": 7, "disagree": 0}, "on_each_pair's_order": {"agree": 19, "disagree": 0, "too_close_to_tell": 2}, "mean_difference": 0.109, "mean_absolute_difference_as_percent_of_the_mean_size": 0.0, "mean_absolute_difference_in_changes_between_members_as_percent_of_their_mean_size": 10.9}}}, {"quantity": "shift from free AlMe2(OiPr)'s O bonded to C and Al, in eV", "methods_and_checks": ["Plane-wave PAW DFT in VASP 6.6.1, as the difference of total energies with and without a core hole, corrected on a surface for the hole's periodic images. Each functional takes the same structure, which r²SCAN+rVV10 in our DFT code relaxed, mostly from a learned potential's proposal. Each element's binding energies are tied to one measured line, so the functionals' agreement on their size shows little, and it's their changes between members that test them. The runs have a frozen core, and on our test molecules r²SCAN's 2p shifts of Al, Si, P and S were on average 6 to 7% larger than all-electron PySCF's, by up to 0.6 eV, and some metals' were off by as large a share or more. A small shift whose initial- and final-state parts nearly cancel can be off by a larger one. A member with unlike atoms of an element gives the sort that its note names. Unless the quantity names an element, that atom can be of another element from one member to the next, as the one that binds comes first. Outside metals each face has its own zero, its vacuum level, so a change of binding energy between faces includes that of their potentials, and spectra wouldn't show it as it stands. Members can differ in their site and coverage, and their own records have the known errors."], "members": [{"member": "bare Cu(111)", "note": "1s of O in AlMe2(OiPr), bonded to C and Al, and to Cu of the surface; counted from free AlMe2(OiPr)'s O bonded to C and Al; its sort is unchecked against measurements", "r²SCAN": -1.09, "RPBE": -1.23, "PBEsol": -1.03}, {"member": "bare Ru(0001)", "note": "1s of O in AlMe2(OiPr), bonded to C and Al, and to Ru of the surface; counted from free AlMe2(OiPr)'s O bonded to C and Al; its sort is unchecked against measurements", "r²SCAN": -0.34, "RPBE": -0.46, "PBEsol": -0.24}, {"member": "Ru(0001), with a quarter layer of O in hcp hollows (2×2)", "note": "1s of O in AlMe2(OiPr), bonded to C and Al, and to Ru of the surface; counted from free AlMe2(OiPr)'s O bonded to C and Al; its sort is unchecked against measurements", "r²SCAN": -0.87, "RPBE": -0.93, "PBEsol": -0.74}, {"member": "bare Mo(110)", "note": "1s of O in AlMe2(OiPr), bonded to C and Al, and to 2 Mo of the surface; counted from free AlMe2(OiPr)'s O bonded to C and Al; its sort is unchecked against measurements", "r²SCAN": -0.07, "RPBE": -0.19, "PBEsol": 0.05}, {"member": "Mo(110), with half a layer of O in threefold hollows (2×1)", "note": "1s of O in AlMe2(OiPr), bonded to C and Al, and to 2 Mo of the surface; counted from free AlMe2(OiPr)'s O bonded to C and Al; its sort is unchecked against measurements", "r²SCAN": 0.0, "RPBE": -0.11, "PBEsol": 0.08}, {"member": "bare W(110)", "note": "1s of O in AlMe2(OiPr), bonded to C and Al, and to W of the surface; counted from free AlMe2(OiPr)'s O bonded to C and Al; its sort is unchecked against measurements", "r²SCAN": -0.22, "RPBE": -0.34, "PBEsol": -0.16}, {"member": "bare TiN(100)", "note": "1s of O in AlMe2(OiPr), bonded to C and Al, and to Ti of the surface; counted from free AlMe2(OiPr)'s O bonded to C and Al; its own record has a doubt; its sort is unchecked against measurements. With a hole in every cell the work function is under 2 eV, so the species probably draws too many electrons.", "r²SCAN": -1.61, "RPBE": -1.74, "PBEsol": -1.6}, {"member": "β-Si₃N₄(0001) with 6.0 NH₂ and 6.0 NH per nm²", "note": "1s of O in AlMe2(OiPr), bonded to C and Al; counted from free AlMe2(OiPr)'s O bonded to C and Al; its sort is unchecked against measurements", "r²SCAN": -2.16, "HSE06": -2.18, "PBEsol": -2.16}, {"member": "hydroxylated α-Al₂O₃(0001), with 15.3 bridging OH per nm²", "note": "1s of O in AlMe2(OiPr), bonded to C and Al; counted from free AlMe2(OiPr)'s O bonded to C and Al; its sort is unchecked against measurements", "r²SCAN": -1.54, "HSE06": -1.57, "PBEsol": -1.51}, {"member": "hydroxylated monoclinic HfO₂(-111), with 2.3 terminal OH and 2.3 bridging OH per nm²", "note": "1s of O in AlMe2(OiPr), bonded to C and Al, and to Hf of the surface; counted from free AlMe2(OiPr)'s O bonded to C and Al; its sort is unchecked against measurements", "r²SCAN": -0.45, "HSE06": -0.42, "PBEsol": -0.47}, {"member": "amorphous SiO₂ with 4.1 OH per nm²", "note": "1s of O in AlMe2(OiPr), bonded to C and Al, and to Si of the surface; counted from free AlMe2(OiPr)'s O bonded to C and Al; its sort is unchecked against measurements", "r²SCAN": 1.9, "HSE06": 1.96, "PBEsol": 1.81}, {"member": "α-cristobalite SiO₂(101) with 4.9 single silanols per nm²", "note": "1s of O in AlMe2(OiPr), bonded to C and Al; counted from free AlMe2(OiPr)'s O bonded to C and Al; its sort is unchecked against measurements", "r²SCAN": 0.06, "HSE06": 0.07, "PBEsol": 0.06}, {"member": "amorphous SiO₂ with 4.1 Si–CH₃ per nm²", "note": "1s of O in AlMe2(OiPr), bonded to C and Al, and to Si of the surface; counted from free AlMe2(OiPr)'s O bonded to C and Al; its sort is unchecked against measurements", "r²SCAN": 1.16, "HSE06": 1.18, "PBEsol": 1.04}, {"member": "α-cristobalite SiO₂(101) with 2.4 OSiMe₃ and 2.4 OH per nm²", "note": "1s of O in AlMe2(OiPr), bonded to C and Al; counted from free AlMe2(OiPr)'s O bonded to C and Al; its sort is unchecked against measurements", "r²SCAN": -1.71, "HSE06": -1.72, "PBEsol": -1.73}], "agreement": {"margin": 0.1, "all methods": {"on_each_member's_sign": {"agree": 11, "disagree": 0, "too_close_to_tell": 3}, "on_each_pair's_order": {"agree": 85, "disagree": 0, "too_close_to_tell": 6}}, "PBEsol against r²SCAN": {"on_each_member's_sign": {"agree": 11, "disagree": 0, "too_close_to_tell": 3}, "on_each_pair's_order": {"agree": 85, "disagree": 0, "too_close_to_tell": 6}, "mean_difference": 0.0243, "mean_absolute_difference_as_percent_of_the_mean_size": 6.4, "mean_absolute_difference_in_changes_between_members_as_percent_of_their_mean_size": 6.7}, "RPBE against r²SCAN": {"on_each_member's_sign": {"agree": 5, "disagree": 0, "too_close_to_tell": 2}, "on_each_pair's_order": {"agree": 20, "disagree": 0, "too_close_to_tell": 1}, "mean_difference": -0.114, "mean_absolute_difference_as_percent_of_the_mean_size": 19.0, "mean_absolute_difference_in_changes_between_members_as_percent_of_their_mean_size": 3.7}, "HSE06 against r²SCAN": {"on_each_member's_sign": {"agree": 6, "disagree": 0, "too_close_to_tell": 1}, "on_each_pair's_order": {"agree": 21, "disagree": 0}, "mean_difference": 0.00857, "mean_absolute_difference_as_percent_of_the_mean_size": 2.0, "mean_absolute_difference_in_changes_between_members_as_percent_of_their_mean_size": 2.0}}}, {"quantity": "C 1s binding energy from the Fermi level, in eV", "methods_and_checks": ["Plane-wave PAW DFT in VASP 6.6.1, as the difference of total energies with and without a core hole, corrected on a surface for the hole's periodic images. Each functional takes the same structure, which r²SCAN+rVV10 in our DFT code relaxed, mostly from a learned potential's proposal. Each element's binding energies are tied to one measured line, so the functionals' agreement on their size shows little, and it's their changes between members that test them. The runs have a frozen core, and on our test molecules r²SCAN's 2p shifts of Al, Si, P and S were on average 6 to 7% larger than all-electron PySCF's, by up to 0.6 eV, and some metals' were off by as large a share or more. A small shift whose initial- and final-state parts nearly cancel can be off by a larger one. A member with unlike atoms of an element gives the sort that its note names. Unless the quantity names an element, that atom can be of another element from one member to the next, as the one that binds comes first. Outside metals each face has its own zero, its vacuum level, so a change of binding energy between faces includes that of their potentials, and spectra wouldn't show it as it stands. Members can differ in their site and coverage, and their own records have the known errors."], "members": [{"member": "bare Cu(111)", "note": "1s of C in AlMe2(OiPr), bonded to 3 H and Al; its sort is unchecked against measurements", "r²SCAN": 282.82, "RPBE": 282.92, "PBEsol": 282.88}, {"member": "bare Ru(0001)", "note": "1s of C in AlMe2(OiPr), bonded to 3 H and Al, and to Ru of the surface; its sort is unchecked against measurements", "r²SCAN": 283.46, "RPBE": 283.51, "PBEsol": 283.52}, {"member": "Ru(0001), with a quarter layer of O in hcp hollows (2×2)", "note": "1s of C in AlMe2(OiPr), bonded to H, O and 2 C; its sort is unchecked against measurements", "r²SCAN": 285.48, "RPBE": 285.49, "PBEsol": 285.48}, {"member": "bare Mo(110)", "note": "1s of C in AlMe2(OiPr), bonded to 3 H and Al, and to Mo of the surface; its sort is unchecked against measurements", "r²SCAN": 283.52, "RPBE": 283.56, "PBEsol": 283.59}, {"member": "Mo(110), with half a layer of O in threefold hollows (2×1)", "note": "1s of C in AlMe2(OiPr), bonded to H, O and 2 C; its sort is unchecked against measurements", "r²SCAN": 286.12, "RPBE": 286.07, "PBEsol": 286.09}, {"member": "bare W(110)", "note": "1s of C in AlMe2(OiPr), bonded to 3 H and Al, and to W of the surface; its sort is unchecked against measurements", "r²SCAN": 283.4, "RPBE": 283.48, "PBEsol": 283.54}, {"member": "bare TiN(100)", "note": "1s of C in AlMe2(OiPr), bonded to 3 H and Al; its own record has a doubt; its sort is unchecked against measurements. With a hole in every cell the work function is under 2 eV, so the species probably draws too many electrons.", "r²SCAN": 284.64, "RPBE": 284.56, "PBEsol": 284.54}]}, {"quantity": "shift from free AlMe2(OiPr)'s C bonded to 3 H and Al, in eV", "methods_and_checks": ["Plane-wave PAW DFT in VASP 6.6.1, as the difference of total energies with and without a core hole, corrected on a surface for the hole's periodic images. Each functional takes the same structure, which r²SCAN+rVV10 in our DFT code relaxed, mostly from a learned potential's proposal. Each element's binding energies are tied to one measured line, so the functionals' agreement on their size shows little, and it's their changes between members that test them. The runs have a frozen core, and on our test molecules r²SCAN's 2p shifts of Al, Si, P and S were on average 6 to 7% larger than all-electron PySCF's, by up to 0.6 eV, and some metals' were off by as large a share or more. A small shift whose initial- and final-state parts nearly cancel can be off by a larger one. A member with unlike atoms of an element gives the sort that its note names. Unless the quantity names an element, that atom can be of another element from one member to the next, as the one that binds comes first. Outside metals each face has its own zero, its vacuum level, so a change of binding energy between faces includes that of their potentials, and spectra wouldn't show it as it stands. Members can differ in their site and coverage, and their own records have the known errors."], "members": [{"member": "bare Cu(111)", "note": "1s of C in AlMe2(OiPr), bonded to 3 H and Al; counted from free AlMe2(OiPr)'s C bonded to 3 H and Al; its sort is unchecked against measurements", "r²SCAN": -1.9, "RPBE": -2.04, "PBEsol": -1.88}, {"member": "bare Ru(0001)", "note": "1s of C in AlMe2(OiPr), bonded to 3 H and Al, and to Ru of the surface; counted from free AlMe2(OiPr)'s C bonded to 3 H and Al; its sort is unchecked against measurements", "r²SCAN": -1.07, "RPBE": -1.19, "PBEsol": -0.98}, {"member": "Ru(0001), with a quarter layer of O in hcp hollows (2×2)", "note": "1s of C in AlMe2(OiPr), bonded to 3 H and Al; counted from free AlMe2(OiPr)'s C bonded to 3 H and Al; its sort is unchecked against measurements", "r²SCAN": -1.66, "RPBE": -1.7, "PBEsol": -1.6}, {"member": "bare Mo(110)", "note": "1s of C in AlMe2(OiPr), bonded to 3 H and Al, and to Mo of the surface; counted from free AlMe2(OiPr)'s C bonded to 3 H and Al (the one at 289.62 eV in r²SCAN, 1.95 Å from its heavy neighbour); its sort is unchecked against measurements", "r²SCAN": -1.47, "RPBE": -1.6, "PBEsol": -1.39}, {"member": "Mo(110), with half a layer of O in threefold hollows (2×1)", "note": "1s of C in AlMe2(OiPr), bonded to 3 H and Al; counted from free AlMe2(OiPr)'s C bonded to 3 H and Al; its own record has a doubt; its sort is unchecked against measurements. With a hole in every cell the work function is under 2 eV, so the species probably draws too many electrons.", "r²SCAN": -1.14, "RPBE": -1.2, "PBEsol": -1.1}, {"member": "bare W(110)", "note": "1s of C in AlMe2(OiPr), bonded to 3 H and Al, and to W of the surface; counted from free AlMe2(OiPr)'s C bonded to 3 H and Al (the one at 289.62 eV in r²SCAN, 1.95 Å from its heavy neighbour); its sort is unchecked against measurements", "r²SCAN": -1.31, "RPBE": -1.44, "PBEsol": -1.27}, {"member": "bare TiN(100)", "note": "1s of C in AlMe2(OiPr), bonded to 3 H and Al; counted from free AlMe2(OiPr)'s C bonded to 3 H and Al; its own record has a doubt; its sort is unchecked against measurements. With a hole in every cell the work function is under 2 eV, so the species probably draws too many electrons.", "r²SCAN": -2.23, "RPBE": -2.38, "PBEsol": -2.23}, {"member": "β-Si₃N₄(0001) with 6.0 NH₂ and 6.0 NH per nm²", "note": "1s of C in AlMe2(OiPr), bonded to 3 H and Al; counted from free AlMe2(OiPr)'s C bonded to 3 H and Al; its sort is unchecked against measurements", "r²SCAN": -2.37, "HSE06": -2.39, "PBEsol": -2.38}, {"member": "hydroxylated α-Al₂O₃(0001), with 15.3 bridging OH per nm²", "note": "1s of C in AlMe2(OiPr), bonded to 3 H and Al; counted from free AlMe2(OiPr)'s C bonded to 3 H and Al; its sort is unchecked against measurements", "r²SCAN": -2.14, "HSE06": -2.18, "PBEsol": -2.14}, {"member": "hydroxylated monoclinic HfO₂(-111), with 2.3 terminal OH and 2.3 bridging OH per nm²", "note": "1s of C in AlMe2(OiPr), bonded to 3 H and Al, and to Hf of the surface; counted from free AlMe2(OiPr)'s C bonded to 3 H and Al (the one at 289.62 eV in r²SCAN, 1.95 Å from its heavy neighbour); its sort is unchecked against measurements", "r²SCAN": -1.5, "HSE06": -1.5, "PBEsol": -1.52}, {"member": "amorphous SiO₂ with 4.1 OH per nm²", "note": "1s of C in AlMe2(OiPr), bonded to 3 H and Al; counted from free AlMe2(OiPr)'s C bonded to 3 H and Al; its sort is unchecked against measurements", "r²SCAN": -0.67, "HSE06": -0.68, "PBEsol": -0.73}, {"member": "α-cristobalite SiO₂(101) with 4.9 single silanols per nm²", "note": "1s of C in AlMe2(OiPr), bonded to 3 H and Al; counted from free AlMe2(OiPr)'s C bonded to 3 H and Al; its sort is unchecked against measurements", "r²SCAN": -1.0, "HSE06": -1.01, "PBEsol": -1.03}, {"member": "amorphous SiO₂ with 4.1 Si–CH₃ per nm²", "note": "1s of C in AlMe2(OiPr), bonded to 3 H and Al; counted from free AlMe2(OiPr)'s C bonded to 3 H and Al; its sort is unchecked against measurements", "r²SCAN": -1.56, "HSE06": -1.58, "PBEsol": -1.62}, {"member": "α-cristobalite SiO₂(101) with 2.4 OSiMe₃ and 2.4 OH per nm²", "note": "1s of C in AlMe2(OiPr), bonded to 3 H and Al; counted from free AlMe2(OiPr)'s C bonded to 3 H and Al; its sort is unchecked against measurements", "r²SCAN": -2.09, "HSE06": -2.13, "PBEsol": -2.16}], "agreement": {"margin": 0.1, "all methods": {"on_each_member's_sign": {"agree": 14, "disagree": 0}, "on_each_pair's_order": {"agree": 79, "disagree": 0, "too_close_to_tell": 12}}, "PBEsol against r²SCAN": {"on_each_member's_sign": {"agree": 14, "disagree": 0}, "on_each_pair's_order": {"agree": 80, "disagree": 0, "too_close_to_tell": 11}, "mean_difference": 0.00571, "mean_absolute_difference_as_percent_of_the_mean_size": 2.6, "mean_absolute_difference_in_changes_between_members_as_percent_of_their_mean_size": 10.1}, "RPBE against r²SCAN": {"on_each_member's_sign": {"agree": 7, "disagree": 0}, "on_each_pair's_order": {"agree": 19, "disagree": 0, "too_close_to_tell": 2}, "mean_difference": -0.11, "mean_absolute_difference_as_percent_of_the_mean_size": 7.1, "mean_absolute_difference_in_changes_between_members_as_percent_of_their_mean_size": 9.3}, "HSE06 against r²SCAN": {"on_each_member's_sign": {"agree": 7, "disagree": 0}, "on_each_pair's_order": {"agree": 19, "disagree": 0, "too_close_to_tell": 2}, "mean_difference": -0.02, "mean_absolute_difference_as_percent_of_the_mean_size": 1.2, "mean_absolute_difference_in_changes_between_members_as_percent_of_their_mean_size": 2.4}}}, {"quantity": "shift from free AlMe2(OiPr)'s C bonded to H, O and 2 C, in eV", "methods_and_checks": ["Plane-wave PAW DFT in VASP 6.6.1, as the difference of total energies with and without a core hole, corrected on a surface for the hole's periodic images. Each functional takes the same structure, which r²SCAN+rVV10 in our DFT code relaxed, mostly from a learned potential's proposal. Each element's binding energies are tied to one measured line, so the functionals' agreement on their size shows little, and it's their changes between members that test them. The runs have a frozen core, and on our test molecules r²SCAN's 2p shifts of Al, Si, P and S were on average 6 to 7% larger than all-electron PySCF's, by up to 0.6 eV, and some metals' were off by as large a share or more. A small shift whose initial- and final-state parts nearly cancel can be off by a larger one. A member with unlike atoms of an element gives the sort that its note names. Unless the quantity names an element, that atom can be of another element from one member to the next, as the one that binds comes first. Outside metals each face has its own zero, its vacuum level, so a change of binding energy between faces includes that of their potentials, and spectra wouldn't show it as it stands. Members can differ in their site and coverage, and their own records have the known errors."], "members": [{"member": "bare Cu(111)", "note": "1s of C in AlMe2(OiPr), bonded to H, O and 2 C; counted from free AlMe2(OiPr)'s C bonded to H, O and 2 C; its sort is unchecked against measurements", "r²SCAN": -0.91, "RPBE": -1.06, "PBEsol": -0.91}, {"member": "bare Ru(0001)", "note": "1s of C in AlMe2(OiPr), bonded to H, O and 2 C; counted from free AlMe2(OiPr)'s C bonded to H, O and 2 C; its sort is unchecked against measurements", "r²SCAN": -0.73, "RPBE": -0.86, "PBEsol": -0.71}, {"member": "Ru(0001), with a quarter layer of O in hcp hollows (2×2)", "note": "1s of C in AlMe2(OiPr), bonded to H, O and 2 C; counted from free AlMe2(OiPr)'s C bonded to H, O and 2 C; its sort is unchecked against measurements", "r²SCAN": -1.21, "RPBE": -1.28, "PBEsol": -1.15}, {"member": "bare Mo(110)", "note": "1s of C in AlMe2(OiPr), bonded to H, O and 2 C; counted from free AlMe2(OiPr)'s C bonded to H, O and 2 C; its sort is unchecked against measurements", "r²SCAN": -0.92, "RPBE": -1.08, "PBEsol": -0.91}, {"member": "Mo(110), with half a layer of O in threefold hollows (2×1)", "note": "1s of C in AlMe2(OiPr), bonded to H, O and 2 C; counted from free AlMe2(OiPr)'s C bonded to H, O and 2 C; its sort is unchecked against measurements", "r²SCAN": -0.69, "RPBE": -0.81, "PBEsol": -0.69}, {"member": "bare W(110)", "note": "1s of C in AlMe2(OiPr), bonded to H, O and 2 C; counted from free AlMe2(OiPr)'s C bonded to H, O and 2 C; its sort is unchecked against measurements", "r²SCAN": -0.74, "RPBE": -0.9, "PBEsol": -0.77}, {"member": "bare TiN(100)", "note": "1s of C in AlMe2(OiPr), bonded to H, O and 2 C; counted from free AlMe2(OiPr)'s C bonded to H, O and 2 C; its own record has a doubt; its sort is unchecked against measurements. With a hole in every cell the work function is under 2 eV, so the species probably draws too many electrons.", "r²SCAN": -1.31, "RPBE": -1.46, "PBEsol": -1.34}, {"member": "β-Si₃N₄(0001) with 6.0 NH₂ and 6.0 NH per nm²", "note": "1s of C in AlMe2(OiPr), bonded to H, O and 2 C; counted from free AlMe2(OiPr)'s C bonded to H, O and 2 C; its sort is unchecked against measurements", "r²SCAN": -1.78, "HSE06": -1.8, "PBEsol": -1.79}, {"member": "hydroxylated α-Al₂O₃(0001), with 15.3 bridging OH per nm²", "note": "1s of C in AlMe2(OiPr), bonded to H, O and 2 C; counted from free AlMe2(OiPr)'s C bonded to H, O and 2 C; its sort is unchecked against measurements", "r²SCAN": -1.37, "HSE06": -1.4, "PBEsol": -1.37}, {"member": "hydroxylated monoclinic HfO₂(-111), with 2.3 terminal OH and 2.3 bridging OH per nm²", "note": "1s of C in AlMe2(OiPr), bonded to H, O and 2 C; counted from free AlMe2(OiPr)'s C bonded to H, O and 2 C; its sort is unchecked against measurements", "r²SCAN": -0.85, "HSE06": -0.83, "PBEsol": -0.88}, {"member": "amorphous SiO₂ with 4.1 OH per nm²", "note": "1s of C in AlMe2(OiPr), bonded to H, O and 2 C; counted from free AlMe2(OiPr)'s C bonded to H, O and 2 C; its sort is unchecked against measurements", "r²SCAN": 0.84, "HSE06": 0.9, "PBEsol": 0.76}, {"member": "α-cristobalite SiO₂(101) with 4.9 single silanols per nm²", "note": "1s of C in AlMe2(OiPr), bonded to H, O and 2 C; counted from free AlMe2(OiPr)'s C bonded to H, O and 2 C; its sort is unchecked against measurements", "r²SCAN": -0.11, "HSE06": -0.1, "PBEsol": -0.13}, {"member": "amorphous SiO₂ with 4.1 Si–CH₃ per nm²", "note": "1s of C in AlMe2(OiPr), bonded to H, O and 2 C; counted from free AlMe2(OiPr)'s C bonded to H, O and 2 C; its sort is unchecked against measurements", "r²SCAN": -0.16, "HSE06": -0.14, "PBEsol": -0.27}, {"member": "α-cristobalite SiO₂(101) with 2.4 OSiMe₃ and 2.4 OH per nm²", "note": "1s of C in AlMe2(OiPr), bonded to H, O and 2 C; counted from free AlMe2(OiPr)'s C bonded to H, O and 2 C; its sort is unchecked against measurements", "r²SCAN": -1.52, "HSE06": -1.54, "PBEsol": -1.56}], "agreement": {"margin": 0.1, "all methods": {"on_each_member's_sign": {"agree": 13, "disagree": 0, "too_close_to_tell": 1}, "on_each_pair's_order": {"agree": 82, "disagree": 0, "too_close_to_tell": 9}}, "PBEsol against r²SCAN": {"on_each_member's_sign": {"agree": 14, "disagree": 0}, "on_each_pair's_order": {"agree": 82, "disagree": 0, "too_close_to_tell": 9}, "mean_difference": -0.0186, "mean_absolute_difference_as_percent_of_the_mean_size": 3.3, "mean_absolute_difference_in_changes_between_members_as_percent_of_their_mean_size": 6.2}, "RPBE against r²SCAN": {"on_each_member's_sign": {"agree": 7, "disagree": 0}, "on_each_pair's_order": {"agree": 16, "disagree": 0, "too_close_to_tell": 5}, "mean_difference": -0.134, "mean_absolute_difference_as_percent_of_the_mean_size": 14.4, "mean_absolute_difference_in_changes_between_members_as_percent_of_their_mean_size": 12.3}, "HSE06 against r²SCAN": {"on_each_member's_sign": {"agree": 6, "disagree": 0, "too_close_to_tell": 1}, "on_each_pair's_order": {"agree": 20, "disagree": 0, "too_close_to_tell": 1}, "mean_difference": 0.00571, "mean_absolute_difference_as_percent_of_the_mean_size": 2.7, "mean_absolute_difference_in_changes_between_members_as_percent_of_their_mean_size": 3.3}}}, {"quantity": "shift from free AlMe2(OiPr)'s C bonded to 3 H and C, in eV", "methods_and_checks": ["Plane-wave PAW DFT in VASP 6.6.1, as the difference of total energies with and without a core hole, corrected on a surface for the hole's periodic images. Each functional takes the same structure, which r²SCAN+rVV10 in our DFT code relaxed, mostly from a learned potential's proposal. Each element's binding energies are tied to one measured line, so the functionals' agreement on their size shows little, and it's their changes between members that test them. The runs have a frozen core, and on our test molecules r²SCAN's 2p shifts of Al, Si, P and S were on average 6 to 7% larger than all-electron PySCF's, by up to 0.6 eV, and some metals' were off by as large a share or more. A small shift whose initial- and final-state parts nearly cancel can be off by a larger one. A member with unlike atoms of an element gives the sort that its note names. Unless the quantity names an element, that atom can be of another element from one member to the next, as the one that binds comes first. Outside metals each face has its own zero, its vacuum level, so a change of binding energy between faces includes that of their potentials, and spectra wouldn't show it as it stands. Members can differ in their site and coverage, and their own records have the known errors."], "members": [{"member": "bare Cu(111)", "note": "1s of C in AlMe2(OiPr), bonded to 3 H and C; counted from free AlMe2(OiPr)'s C bonded to 3 H and C; its sort is unchecked against measurements", "r²SCAN": -1.11, "RPBE": -1.27, "PBEsol": -1.13}, {"member": "bare Ru(0001)", "note": "1s of C in AlMe2(OiPr), bonded to 3 H and C; counted from free AlMe2(OiPr)'s C bonded to 3 H and C; its sort is unchecked against measurements", "r²SCAN": -0.49, "RPBE": -0.61, "PBEsol": -0.48}, {"member": "Ru(0001), with a quarter layer of O in hcp hollows (2×2)", "note": "1s of C in AlMe2(OiPr), bonded to 3 H and C; counted from free AlMe2(OiPr)'s C bonded to 3 H and C; its sort is unchecked against measurements", "r²SCAN": -0.97, "RPBE": -1.02, "PBEsol": -0.92}, {"member": "bare Mo(110)", "note": "1s of C in AlMe2(OiPr), bonded to 3 H and C; counted from free AlMe2(OiPr)'s C bonded to 3 H and C; its sort is unchecked against measurements", "r²SCAN": -0.74, "RPBE": -0.88, "PBEsol": -0.73}, {"member": "Mo(110), with half a layer of O in threefold hollows (2×1)", "note": "1s of C in AlMe2(OiPr), bonded to 3 H and C; counted from free AlMe2(OiPr)'s C bonded to 3 H and C; its sort is unchecked against measurements", "r²SCAN": -0.72, "RPBE": -0.82, "PBEsol": -0.73}, {"member": "bare W(110)", "note": "1s of C in AlMe2(OiPr), bonded to 3 H and C; counted from free AlMe2(OiPr)'s C bonded to 3 H and C; its sort is unchecked against measurements", "r²SCAN": -0.61, "RPBE": -0.76, "PBEsol": -0.66}, {"member": "bare TiN(100)", "note": "1s of C in AlMe2(OiPr), bonded to 3 H and C; counted from free AlMe2(OiPr)'s C bonded to 3 H and C; its own record has a doubt; its sort is unchecked against measurements. With a hole in every cell the work function is under 2 eV, so the species probably draws too many electrons.", "r²SCAN": -1.53, "RPBE": -1.69, "PBEsol": -1.57}, {"member": "β-Si₃N₄(0001) with 6.0 NH₂ and 6.0 NH per nm²", "note": "1s of C in AlMe2(OiPr), bonded to 3 H and C; counted from free AlMe2(OiPr)'s C bonded to 3 H and C; its sort is unchecked against measurements", "r²SCAN": -1.83, "HSE06": -1.84, "PBEsol": -1.86}, {"member": "hydroxylated α-Al₂O₃(0001), with 15.3 bridging OH per nm²", "note": "1s of C in AlMe2(OiPr), bonded to 3 H and C; counted from free AlMe2(OiPr)'s C bonded to 3 H and C; its sort is unchecked against measurements", "r²SCAN": -1.36, "HSE06": -1.38, "PBEsol": -1.37}, {"member": "hydroxylated monoclinic HfO₂(-111), with 2.3 terminal OH and 2.3 bridging OH per nm²", "note": "1s of C in AlMe2(OiPr), bonded to 3 H and C; counted from free AlMe2(OiPr)'s C bonded to 3 H and C; its sort is unchecked against measurements", "r²SCAN": -0.93, "HSE06": -0.92, "PBEsol": -0.97}, {"member": "amorphous SiO₂ with 4.1 OH per nm²", "note": "1s of C in AlMe2(OiPr), bonded to 3 H and C; counted from free AlMe2(OiPr)'s C bonded to 3 H and C; its sort is unchecked against measurements", "r²SCAN": 0.27, "HSE06": 0.29, "PBEsol": 0.19}, {"member": "α-cristobalite SiO₂(101) with 4.9 single silanols per nm²", "note": "1s of C in AlMe2(OiPr), bonded to 3 H and C; counted from free AlMe2(OiPr)'s C bonded to 3 H and C; its sort is unchecked against measurements", "r²SCAN": -0.25, "HSE06": -0.24, "PBEsol": -0.28}, {"member": "amorphous SiO₂ with 4.1 Si–CH₃ per nm²", "note": "1s of C in AlMe2(OiPr), bonded to 3 H and C; the mean of 1 at -0.85 and 1 at -0.12 in r²SCAN; counted from free AlMe2(OiPr)'s C bonded to 3 H and C; its sort is unchecked against measurements", "r²SCAN": -0.48, "HSE06": -0.49, "PBEsol": -0.59}, {"member": "α-cristobalite SiO₂(101) with 2.4 OSiMe₃ and 2.4 OH per nm²", "note": "1s of C in AlMe2(OiPr), bonded to 3 H and C; counted from free AlMe2(OiPr)'s C bonded to 3 H and C; its sort is unchecked against measurements", "r²SCAN": -1.33, "HSE06": -1.33, "PBEsol": -1.36}], "agreement": {"margin": 0.1, "all methods": {"on_each_member's_sign": {"agree": 14, "disagree": 0}, "on_each_pair's_order": {"agree": 84, "disagree": 0, "too_close_to_tell": 7}}, "PBEsol against r²SCAN": {"on_each_member's_sign": {"agree": 14, "disagree": 0}, "on_each_pair's_order": {"agree": 84, "disagree": 0, "too_close_to_tell": 7}, "mean_difference": -0.0271, "mean_absolute_difference_as_percent_of_the_mean_size": 4.1, "mean_absolute_difference_in_changes_between_members_as_percent_of_their_mean_size": 6.8}, "RPBE against r²SCAN": {"on_each_member's_sign": {"agree": 7, "disagree": 0}, "on_each_pair's_order": {"agree": 19, "disagree": 0, "too_close_to_tell": 2}, "mean_difference": -0.126, "mean_absolute_difference_as_percent_of_the_mean_size": 14.3, "mean_absolute_difference_in_changes_between_members_as_percent_of_their_mean_size": 11.0}, "HSE06 against r²SCAN": {"on_each_member's_sign": {"agree": 7, "disagree": 0}, "on_each_pair's_order": {"agree": 20, "disagree": 0, "too_close_to_tell": 1}, "mean_difference": 0.0, "mean_absolute_difference_as_percent_of_the_mean_size": 1.2, "mean_absolute_difference_in_changes_between_members_as_percent_of_their_mean_size": 1.9}}}, {"quantity": "shift from the substrate's own line, of a surface atom that the species has changed, in eV", "methods_and_checks": ["Plane-wave PAW DFT in VASP 6.6.1, as the difference of total energies with and without a core hole, corrected on a surface for the hole's periodic images. Each functional takes the same structure, which r²SCAN+rVV10 in our DFT code relaxed, mostly from a learned potential's proposal. Each element's binding energies are tied to one measured line, so the functionals' agreement on their size shows little, and it's their changes between members that test them. The runs have a frozen core, and on our test molecules r²SCAN's 2p shifts of Al, Si, P and S were on average 6 to 7% larger than all-electron PySCF's, by up to 0.6 eV, and some metals' were off by as large a share or more. A small shift whose initial- and final-state parts nearly cancel can be off by a larger one. A member with unlike atoms of an element gives the sort that its note names. Unless the quantity names an element, that atom can be of another element from one member to the next, as the one that binds comes first. Outside metals each face has its own zero, its vacuum level, so a change of binding energy between faces includes that of their potentials, and spectra wouldn't show it as it stands. Members can differ in their site and coverage, and their own records have the known errors."], "members": [{"member": "bare Cu(111)", "note": "2p3/2 of surface Cu bonded to 9 Cu, and to O of the species; its sort is unchecked against measurements", "r²SCAN": -0.37, "RPBE": -0.37, "PBEsol": -0.36}, {"member": "bare Ru(0001)", "note": "3d5/2 of surface Ru bonded to 9 Ru, and to O and Al of the species; its sort is unchecked against measurements", "r²SCAN": -0.14, "RPBE": -0.15, "PBEsol": -0.12}, {"member": "Ru(0001), with a quarter layer of O in hcp hollows (2×2)", "note": "3d5/2 of surface Ru bonded to 9 Ru, and to O of the species; its sort is unchecked against measurements", "r²SCAN": -0.24, "RPBE": -0.22, "PBEsol": -0.19}, {"member": "bare Mo(110)", "note": "3d5/2 of surface Mo bonded to 10 Mo, and to O of the species; its sort is unchecked against measurements", "r²SCAN": -0.08, "RPBE": -0.09, "PBEsol": -0.08}, {"member": "Mo(110), with half a layer of O in threefold hollows (2×1)", "note": "3d5/2 of surface Mo bonded to 2 O and 10 Mo, and to O of the species; its sort is unchecked against measurements", "r²SCAN": 0.48, "RPBE": 0.43, "PBEsol": 0.44}, {"member": "bare W(110)", "note": "4f7/2 of surface W bonded to 10 W, and to O of the species; its sort is unchecked against measurements", "r²SCAN": 0.11, "RPBE": 0.1, "PBEsol": 0.13}, {"member": "bare TiN(100)", "note": "2p3/2 of surface Ti bonded to 5 N, and to O of the species; its sort is unchecked against measurements", "r²SCAN": 0.2, "RPBE": 0.16, "PBEsol": 0.16}, {"member": "β-Si₃N₄(0001) with 6.0 NH₂ and 6.0 NH per nm²", "note": "1s of surface N bonded to 2 H and Si, and to Al of the species; its sort is unchecked against measurements", "r²SCAN": 2.46, "HSE06": 2.49, "PBEsol": 2.28}, {"member": "hydroxylated α-Al₂O₃(0001), with 15.3 bridging OH per nm²", "note": "1s of surface O bonded to H and 2 Al, and to Al of the species; its sort is unchecked against measurements", "r²SCAN": 2.22, "HSE06": 2.22, "PBEsol": 2.07}, {"member": "hydroxylated monoclinic HfO₂(-111), with 2.3 terminal OH and 2.3 bridging OH per nm²", "note": "4f7/2 of surface Hf bonded to 6 O, and to O of the species; its sort is unchecked against measurements", "r²SCAN": 0.14, "HSE06": 0.16, "PBEsol": 0.13}, {"member": "amorphous SiO₂ with 4.1 OH per nm²", "note": "2p3/2 of surface Si bonded to 4 O, and to O of the species; its sort is unchecked against measurements", "r²SCAN": 0.44, "HSE06": 0.45, "PBEsol": 0.42}, {"member": "α-cristobalite SiO₂(101) with 4.9 single silanols per nm²", "note": "1s of surface O bonded to H and Si, and to Al of the species; its sort is unchecked against measurements", "r²SCAN": 1.96, "HSE06": 1.96, "PBEsol": 1.87}, {"member": "amorphous SiO₂ with 4.1 Si–CH₃ per nm²", "note": "2p3/2 of surface Si bonded to 4 O, and to O of the species; its sort is unchecked against measurements", "r²SCAN": 0.31, "HSE06": 0.32, "PBEsol": 0.26}, {"member": "α-cristobalite SiO₂(101) with 2.4 OSiMe₃ and 2.4 OH per nm²", "note": "1s of surface O bonded to H and Si, and to Al of the species; its sort is unchecked against measurements", "r²SCAN": 1.61, "HSE06": 1.6, "PBEsol": 1.49}], "agreement": {"margin": 0.1, "all methods": {"on_each_member's_sign": {"agree": 12, "disagree": 0, "too_close_to_tell": 2}, "on_each_pair's_order": {"agree": 84, "disagree": 0, "too_close_to_tell": 7}}, "PBEsol against r²SCAN": {"on_each_member's_sign": {"agree": 13, "disagree": 0, "too_close_to_tell": 1}, "on_each_pair's_order": {"agree": 84, "disagree": 0, "too_close_to_tell": 7}, "mean_difference": -0.0429, "mean_absolute_difference_as_percent_of_the_mean_size": 7.4, "mean_absolute_difference_in_changes_between_members_as_percent_of_their_mean_size": 7.4}, "RPBE against r²SCAN": {"on_each_member's_sign": {"agree": 5, "disagree": 0, "too_close_to_tell": 2}, "on_each_pair's_order": {"agree": 18, "disagree": 0, "too_close_to_tell": 3}, "mean_difference": -0.0143, "mean_absolute_difference_as_percent_of_the_mean_size": 8.6, "mean_absolute_difference_in_changes_between_members_as_percent_of_their_mean_size": 7.9}, "HSE06 against r²SCAN": {"on_each_member's_sign": {"agree": 7, "disagree": 0}, "on_each_pair's_order": {"agree": 21, "disagree": 0}, "mean_difference": 0.00857, "mean_absolute_difference_as_percent_of_the_mean_size": 0.9, "mean_absolute_difference_in_changes_between_members_as_percent_of_their_mean_size": 1.4}}}, {"quantity": "Al 2p3/2 binding energy from the clean face's vacuum level, in eV", "methods_and_checks": ["Plane-wave PAW DFT in VASP 6.6.1, as the difference of total energies with and without a core hole, corrected on a surface for the hole's periodic images. Each functional takes the same structure, which r²SCAN+rVV10 in our DFT code relaxed, mostly from a learned potential's proposal. Each element's binding energies are tied to one measured line, so the functionals' agreement on their size shows little, and it's their changes between members that test them. The runs have a frozen core, and on our test molecules r²SCAN's 2p shifts of Al, Si, P and S were on average 6 to 7% larger than all-electron PySCF's, by up to 0.6 eV, and some metals' were off by as large a share or more. A small shift whose initial- and final-state parts nearly cancel can be off by a larger one. A member with unlike atoms of an element gives the sort that its note names. Unless the quantity names an element, that atom can be of another element from one member to the next, as the one that binds comes first. Outside metals each face has its own zero, its vacuum level, so a change of binding energy between faces includes that of their potentials, and spectra wouldn't show it as it stands. Members can differ in their site and coverage, and their own records have the known errors."], "members": [{"member": "β-Si₃N₄(0001) with 6.0 NH₂ and 6.0 NH per nm²", "note": "2p3/2 of Al in AlMe2(OiPr), bonded to O and 2 C, and to N of the surface; its sort is unchecked against measurements", "r²SCAN": 76.62, "HSE06": 76.55, "PBEsol": 76.53}, {"member": "hydroxylated α-Al₂O₃(0001), with 15.3 bridging OH per nm²", "note": "2p3/2 of Al in AlMe2(OiPr), bonded to O and 2 C, and to O of the surface; its sort is unchecked against measurements", "r²SCAN": 77.22, "HSE06": 77.14, "PBEsol": 77.13}, {"member": "hydroxylated monoclinic HfO₂(-111), with 2.3 terminal OH and 2.3 bridging OH per nm²", "note": "2p3/2 of Al in AlMe2(OiPr), bonded to O and 2 C, and to 2 O of the surface; its sort is unchecked against measurements", "r²SCAN": 78.3, "HSE06": 78.25, "PBEsol": 78.13}, {"member": "amorphous SiO₂ with 4.1 OH per nm²", "note": "2p3/2 of Al in AlMe2(OiPr), bonded to O and 2 C, and to O of the surface; its sort is unchecked against measurements", "r²SCAN": 79.18, "HSE06": 79.14, "PBEsol": 79.04}, {"member": "α-cristobalite SiO₂(101) with 4.9 single silanols per nm²", "note": "2p3/2 of Al in AlMe2(OiPr), bonded to O and 2 C, and to O of the surface; its sort is unchecked against measurements", "r²SCAN": 78.89, "HSE06": 78.84, "PBEsol": 78.78}, {"member": "amorphous SiO₂ with 4.1 Si–CH₃ per nm²", "note": "2p3/2 of Al in AlMe2(OiPr), bonded to O and 2 C, and to O of the surface; its sort is unchecked against measurements", "r²SCAN": 78.54, "HSE06": 78.48, "PBEsol": 78.38}, {"member": "α-cristobalite SiO₂(101) with 2.4 OSiMe₃ and 2.4 OH per nm²", "note": "2p3/2 of Al in AlMe2(OiPr), bonded to O and 2 C, and to O of the surface; its sort is unchecked against measurements", "r²SCAN": 77.56, "HSE06": 77.48, "PBEsol": 77.43}], "agreement": {"margin": 0.1, "all methods": {"on_each_member's_sign": {"agree": 7, "disagree": 0}, "on_each_pair's_order": {"agree": 21, "disagree": 0}}, "HSE06 against r²SCAN": {"on_each_member's_sign": {"agree": 7, "disagree": 0}, "on_each_pair's_order": {"agree": 21, "disagree": 0}, "mean_difference": -0.0614, "mean_absolute_difference_as_percent_of_the_mean_size": 0.1, "mean_absolute_difference_in_changes_between_members_as_percent_of_their_mean_size": 1.7}, "PBEsol against r²SCAN": {"on_each_member's_sign": {"agree": 7, "disagree": 0}, "on_each_pair's_order": {"agree": 21, "disagree": 0}, "mean_difference": -0.127, "mean_absolute_difference_as_percent_of_the_mean_size": 0.2, "mean_absolute_difference_in_changes_between_members_as_percent_of_their_mean_size": 3.4}}}, {"quantity": "O 1s binding energy from the clean face's vacuum level, in eV", "methods_and_checks": ["Plane-wave PAW DFT in VASP 6.6.1, as the difference of total energies with and without a core hole, corrected on a surface for the hole's periodic images. Each functional takes the same structure, which r²SCAN+rVV10 in our DFT code relaxed, mostly from a learned potential's proposal. Each element's binding energies are tied to one measured line, so the functionals' agreement on their size shows little, and it's their changes between members that test them. The runs have a frozen core, and on our test molecules r²SCAN's 2p shifts of Al, Si, P and S were on average 6 to 7% larger than all-electron PySCF's, by up to 0.6 eV, and some metals' were off by as large a share or more. A small shift whose initial- and final-state parts nearly cancel can be off by a larger one. A member with unlike atoms of an element gives the sort that its note names. Unless the quantity names an element, that atom can be of another element from one member to the next, as the one that binds comes first. Outside metals each face has its own zero, its vacuum level, so a change of binding energy between faces includes that of their potentials, and spectra wouldn't show it as it stands. Members can differ in their site and coverage, and their own records have the known errors."], "members": [{"member": "β-Si₃N₄(0001) with 6.0 NH₂ and 6.0 NH per nm²", "note": "1s of O in AlMe2(OiPr), bonded to C and Al; its sort is unchecked against measurements", "r²SCAN": 534.63, "HSE06": 534.56, "PBEsol": 534.76}, {"member": "hydroxylated α-Al₂O₃(0001), with 15.3 bridging OH per nm²", "note": "1s of O in AlMe2(OiPr), bonded to C and Al; its sort is unchecked against measurements", "r²SCAN": 535.26, "HSE06": 535.17, "PBEsol": 535.41}, {"member": "hydroxylated monoclinic HfO₂(-111), with 2.3 terminal OH and 2.3 bridging OH per nm²", "note": "1s of O in AlMe2(OiPr), bonded to C and Al, and to Hf of the surface; its sort is unchecked against measurements", "r²SCAN": 536.35, "HSE06": 536.33, "PBEsol": 536.45}, {"member": "amorphous SiO₂ with 4.1 OH per nm²", "note": "1s of O in AlMe2(OiPr), bonded to C and Al, and to Si of the surface; its sort is unchecked against measurements", "r²SCAN": 538.7, "HSE06": 538.7, "PBEsol": 538.73}, {"member": "α-cristobalite SiO₂(101) with 4.9 single silanols per nm²", "note": "1s of O in AlMe2(OiPr), bonded to C and Al; its sort is unchecked against measurements", "r²SCAN": 536.86, "HSE06": 536.81, "PBEsol": 536.98}, {"member": "amorphous SiO₂ with 4.1 Si–CH₃ per nm²", "note": "1s of O in AlMe2(OiPr), bonded to C and Al, and to Si of the surface; its sort is unchecked against measurements", "r²SCAN": 537.95, "HSE06": 537.93, "PBEsol": 537.96}, {"member": "α-cristobalite SiO₂(101) with 2.4 OSiMe₃ and 2.4 OH per nm²", "note": "1s of O in AlMe2(OiPr), bonded to C and Al; its sort is unchecked against measurements", "r²SCAN": 535.09, "HSE06": 535.03, "PBEsol": 535.19}], "agreement": {"margin": 0.1, "all methods": {"on_each_member's_sign": {"agree": 7, "disagree": 0}, "on_each_pair's_order": {"agree": 21, "disagree": 0}}, "HSE06 against r²SCAN": {"on_each_member's_sign": {"agree": 7, "disagree": 0}, "on_each_pair's_order": {"agree": 21, "disagree": 0}, "mean_difference": -0.0443, "mean_absolute_difference_as_percent_of_the_mean_size": 0.0, "mean_absolute_difference_in_changes_between_members_as_percent_of_their_mean_size": 2.1}, "PBEsol against r²SCAN": {"on_each_member's_sign": {"agree": 7, "disagree": 0}, "on_each_pair's_order": {"agree": 21, "disagree": 0}, "mean_difference": 0.0914, "mean_absolute_difference_as_percent_of_the_mean_size": 0.0, "mean_absolute_difference_in_changes_between_members_as_percent_of_their_mean_size": 3.3}}}, {"quantity": "C 1s binding energy from the clean face's vacuum level, in eV", "methods_and_checks": ["Plane-wave PAW DFT in VASP 6.6.1, as the difference of total energies with and without a core hole, corrected on a surface for the hole's periodic images. Each functional takes the same structure, which r²SCAN+rVV10 in our DFT code relaxed, mostly from a learned potential's proposal. Each element's binding energies are tied to one measured line, so the functionals' agreement on their size shows little, and it's their changes between members that test them. The runs have a frozen core, and on our test molecules r²SCAN's 2p shifts of Al, Si, P and S were on average 6 to 7% larger than all-electron PySCF's, by up to 0.6 eV, and some metals' were off by as large a share or more. A small shift whose initial- and final-state parts nearly cancel can be off by a larger one. A member with unlike atoms of an element gives the sort that its note names. Unless the quantity names an element, that atom can be of another element from one member to the next, as the one that binds comes first. Outside metals each face has its own zero, its vacuum level, so a change of binding energy between faces includes that of their potentials, and spectra wouldn't show it as it stands. Members can differ in their site and coverage, and their own records have the known errors."], "members": [{"member": "β-Si₃N₄(0001) with 6.0 NH₂ and 6.0 NH per nm²", "note": "1s of C in AlMe2(OiPr), bonded to 3 H and Al; its sort is unchecked against measurements", "r²SCAN": 287.21, "HSE06": 287.22, "PBEsol": 287.29}, {"member": "hydroxylated α-Al₂O₃(0001), with 15.3 bridging OH per nm²", "note": "1s of C in AlMe2(OiPr), bonded to 3 H and Al; its sort is unchecked against measurements", "r²SCAN": 287.44, "HSE06": 287.44, "PBEsol": 287.54}, {"member": "hydroxylated monoclinic HfO₂(-111), with 2.3 terminal OH and 2.3 bridging OH per nm²", "note": "1s of C in AlMe2(OiPr), bonded to 3 H and Al, and to Hf of the surface; its sort is unchecked against measurements", "r²SCAN": 288.12, "HSE06": 288.16, "PBEsol": 288.2}, {"member": "amorphous SiO₂ with 4.1 OH per nm²", "note": "1s of C in AlMe2(OiPr), bonded to 3 H and Al; its sort is unchecked against measurements", "r²SCAN": 288.9, "HSE06": 288.94, "PBEsol": 288.95}, {"member": "α-cristobalite SiO₂(101) with 4.9 single silanols per nm²", "note": "1s of C in AlMe2(OiPr), bonded to 3 H and Al; its sort is unchecked against measurements", "r²SCAN": 288.58, "HSE06": 288.6, "PBEsol": 288.64}, {"member": "amorphous SiO₂ with 4.1 Si–CH₃ per nm²", "note": "1s of C in AlMe2(OiPr), bonded to H, O and 2 C; its sort is unchecked against measurements", "r²SCAN": 291.73, "HSE06": 291.79, "PBEsol": 291.67}, {"member": "α-cristobalite SiO₂(101) with 2.4 OSiMe₃ and 2.4 OH per nm²", "note": "1s of C in AlMe2(OiPr), bonded to 3 H and Al; its sort is unchecked against measurements", "r²SCAN": 287.49, "HSE06": 287.49, "PBEsol": 287.52}]}]}